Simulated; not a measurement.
{"formula": "Sr2Rh3Ga", "space_group": "R-3m", "property": "plasma frequency and Fermi velocity", "method": {"name": "r²SCAN", "program": "The DFT code and BoltzTraP2 26.3.1", "known_error": "In our tests on 28 metals, its plasma frequencies missed the measured ones by 13% in the median and were mostly too high, most of all in the magnets Fe and FeSn, at 1.7 and 2.6 times the measured."}, "notes": ["BoltzTraP2 interpolated the bands from 231 irreducible k-points. The sums over the Fermi surface are at 300 K, without spin–orbit coupling. The plasma frequency is Drude's, unscreened. All electrons are taken to have one mean free path λ, which isn't calculated. Correlations that make electrons heavier are left out."], "values": {"plasma_frequency_eV": 3.8, "rms_fermi_velocity_1e5_m_per_s": 5.14, "resistivity_times_mean_free_path_1e-16_ohm_m2": 18.2, "lowest_plasma_frequency_eV": 3.68, "highest_plasma_frequency_eV": 4.04, "resistivity_times_mean_free_path_along_best_axis_1e-16_ohm_m2": 17.7, "resistivity_times_mean_free_path_along_worst_axis_1e-16_ohm_m2": 18.5}, "structure": {"cell": {"a": 5.669, "c": 12.367}, "sites": [["Sr", "6c", 0, 0, 0.373], ["Rh", "9d", 0.5, 0, 0.5], ["Ga", "3a", 0, 0, 0]], "relaxed_in": "r²SCAN", "starting_structure": "a calculated one from the Alexandria database"}, "ground_state": {"method": "r²SCAN", "program": "dft", "energy_above_hull_meV_per_atom": 3, "magnetic_order": "none"}, "notes_on_the_results": {"notes": ["The plasma frequency is 3.68 eV in the ab plane and 4.04 along c, with a root mean square of 3.80. On their own k-mesh, these sums have 0.40 states per eV and atom at the Fermi level.", "The resistivity times λ is 18.5 × 10⁻¹⁶ Ω m² in the ab plane and 17.7 along c, with a harmonic mean of 18.2."]}, "run_times": {"this_property": ["r²SCAN single point with band energies, 2 runs (6 atoms, 500 k-points): 12 s (bands at 77 k-points) and 20 s (bands at 231 k-points) on 4 vCPUs (AMD EPYC).", "r²SCAN single point with band energies (6 atoms, 500 k-points, bands at 320 k-points): 7 s on 16 vCPUs (AMD EPYC).", "BoltzTraP2, band interpolation and Boltzmann transport, 2 runs (6 atoms): 5 s (4 bands, 77 irreducible k-points) and 7 s (5 bands, 231 irreducible k-points) on 4 vCPUs (AMD EPYC).", "Together these used 4.8 vCPU-minutes."]}}